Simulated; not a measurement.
{"formula": "Hf3TaC4", "space_group": "R-3m", "property": "relaxed structure and formation energy", "method": {"name": "r²SCAN", "program": "dft", "known_error": "On alloys and other crystals with few anions or none in our tests, it missed measured formation enthalpies by 0.05 eV per atom and volumes by 1.5% on average. Its competing phases and elements may have used any of our builds. Put on one zero, their energies agreed within 0.13 meV per atom in nine of ten, but about one magnetic run in fifty ended in another state."}, "notes": ["A learned potential took the relaxation's first steps, and DFT finished it. No distortion of lower symmetry was looked for, except any that an order of spins or orbitals brings, so the crystal may be unstable against one.", "The values with spin–orbit coupling rest on a further run, with no atom moved. All the others leave it out.", "The hull is built from a list of measured and predicted phases of these elements, in the same method. Most of those were relaxed by a learned potential and then loosely by DFT, which in a few left the potential's cell as it was.", "In our tests the cohesive energies of 22 transition metals missed by 0.4 eV per atom on average, and a compound carries its elements' errors in proportion.", "The states at the Fermi level are averaged over about 0.1 eV.", "A label such as Hf1 counts that element's sites, in the structure's order.", "The formation energy is relative to hcp Hf, bcc Ta and graphite."], "values": {"formation_energy_eV_per_atom": -1.011, "energy_above_hull_meV_per_atom": 10, "cohesive_energy_eV_per_atom": 8.2, "band_gap_eV": 0.0, "states_at_fermi_level_per_eV_per_atom": 0.2, "unenhanced_sommerfeld_coefficient_mJ_per_K2_per_mol_of_atoms": 0.48, "density_g_per_cm3": 13.11, "volume_Å3_per_atom": 12.1, "magnetic_order": "none", "formation_energy_with_spin_orbit_eV_per_atom": -1.009, "band_gap_with_spin_orbit_eV": 0.0, "states_at_fermi_level_with_spin_orbit_per_eV_per_atom": 0.21, "dimensions_of_bonding": 3, "is_polar": false, "nearest_neighbours_Å": {"Ta–C": 2.25, "Hf–C": 2.29}, "neighbours": {"Hf1": "6 C at 2.31 Å and 12 Hf (6 at 3.25 and 6 at 3.27 Å) [HfC₆ octahedron]", "Hf2": "6 C (3 at 2.29 and 3 at 2.33 Å), 3 Ta at 3.23 Å and 9 Hf (6 at 3.25 and 3 at 3.27 Å) [HfC₆ octahedron]", "Ta": "6 C at 2.25 Å, 6 Hf at 3.23 Å and 6 Ta at 3.25 Å [TaC₆ octahedron]", "C1": "3 Ta at 2.25 Å and 3 Hf at 2.33 Å", "C2": "6 Hf (3 at 2.29 and 3 at 2.31 Å)"}, "lowest_mixture_of_other_formulas": [{"formula": "Hf5TaC6", "space_group": "C2/m", "share_of_atoms": 0.75, "formation_energy_eV_per_atom": -1.049, "structure_is_from": "Alexandria"}, {"formula": "HfTaC2", "space_group": "R-3m", "share_of_atoms": 0.25, "formation_energy_eV_per_atom": -0.931, "structure_is_from": "the Materials Project"}], "energy_above_that_mixture_meV_per_atom": 9}, "structure": {"cell": {"a": 3.245, "c": 31.853}, "sites": [["Hf", "3a", 0, 0, 0], ["Hf", "6c", 0, 0, 0.2493], ["Ta", "3b", 0, 0, 0.5], ["C", "6c", 0, 0, 0.1273], ["C", "6c", 0, 0, 0.3758]], "relaxed_in": "r²SCAN", "before_relaxation": {"source": "a calculated one, made by putting other elements into a structure from the Materials Project or the Crystallography Open Database and relaxing it with the learned potential PET-OMat", "space_group": "R-3m", "cell": {"a": 3.251, "c": 31.881}, "sites": [["Hf", "3a", 0, 0, 0], ["Hf", "6c", 0, 0, 0.2493], ["Ta", "3b", 0, 0, 0.5], ["C", "6c", 0, 0, 0.1271], ["C", "6c", 0, 0, 0.3756]]}}, "notes_on_the_results": {"notes": ["Through its 6 C, Hf1 shares edges with 12 Hf, and corners with 6 Hf (Hf–C–Hf 179°). Through its 6 C, Hf2 shares edges with 9 Hf and 3 Ta, and corners with 3 Hf (Hf–C–Hf 179°) and 3 Ta. Through its 6 C, Ta shares edges with 6 Hf and 6 Ta, and corners with 6 Hf.", "The crystal lies 10 meV per atom above another structure of this formula, one from Alexandria in space group Cmmm. That structure has a formation energy of −1.021 eV per atom and 12.1 Å³ per atom, and is listed with 8 atoms in its primitive cell. On its own mesh of k-points, that structure's gap is zero in r²SCAN.", "No lower state came from starting with parallel or opposed spins."]}, "run_times": {"relaxation_and_ground_state": ["r²SCAN single point, 9 runs: from 7 s (8 atoms, 98 k-points, spin-polarised) to 50 s (16 atoms, 216 k-points, spin-polarised, light settings) on 4 vCPUs, summing to 3.1 min.", "r²SCAN single point (8 atoms, 432 k-points, spin-polarised, light settings): 4 s on 16 vCPUs (AMD EPYC).", "r²SCAN relaxation (8 atoms, 432 k-points, 5 steps): 12 s on 4 vCPUs (Intel Xeon 6975P-C).", "r²SCAN single point with band energies (8 atoms, 432 k-points, bands at 208 k-points): 18 s on 4 vCPUs (Intel Xeon Platinum 8488C).", "r²SCAN single point with density of states (8 atoms, 196 k-points, 1,568-point k-mesh for the density of states): 12 s on 4 vCPUs (Intel Xeon).", "r²SCAN+SOC single point with density of states (8 atoms, 196 k-points, 1,568-point k-mesh for the density of states): 9 s on 16 vCPUs (AMD EPYC).", "Together these used 19 vCPU-minutes."]}}